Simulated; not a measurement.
{"formula": "LuPd5As", "space_group": "P4/mmm", "property": "optical response and colour of a metal", "method": {"name": "r²SCAN", "program": "dft", "known_error": "In our tests on 21 metals, its reflectance near 633 nm missed the measured one by 4 percentage points in the median, but by 19 to 28 in copper, TiN and AuAl₂, and in an earlier test by 38 in VN."}, "notes": ["The spectrum is that of independent particles, without local fields or spin–orbit coupling. The free electrons' damping isn't calculated, but taken as 0.1 eV. The transitions between bands are smeared by 0.1 eV, and their lifetimes, which would smooth peaks and dips, are left out.", "A reflectance is a flat surface's at normal incidence, and the colour is that of its mirror reflection in daylight. They and ε are means over polarisations. The film is free-standing and has that mean ε, and the sunlight is AM1.5G. The sphere is far smaller than the wavelength, and a value for a range is a mean over photon energy.", "The lowest plasmon is taken as the first energy at which ε₁ rises through zero with an ε₂ under 2, or under 5 if that zero is sharp."], "structure": {"cell": {"a": 4.048, "c": 7.067}, "sites": [["Lu", "1a", 0, 0, 0], ["Pd", "1c", 0.5, 0.5, 0], ["Pd", "4i", 0, 0.5, 0.2893], ["As", "1d", 0.5, 0.5, 0.5]], "relaxed_in": "r²SCAN", "starting_structure": "a calculated one from the Alexandria database"}, "values": {"unscreened_plasma_energy_of_free_electrons_eV": 3.11, "least_unscreened_plasma_energy_over_polarisations_eV": 2.99, "polarisation_of_plasmon_and_onset": "along c", "lowest_plasmon_eV": null, "interband_onset_eV": null, "reflectance_percent": {"450 nm": 50, "550 nm": 63, "633 nm": 62, "650 nm": 62}, "permittivity_at_633_nm": {"ε1": -2.1, "ε2": 31}, "interband_ε2": {"0.5 eV": 11, "0.75 eV": 14, "1 eV": 19, "1.25 eV": 27, "1.5 eV": 38, "2 eV": 30, "3 eV": 12, "5 eV": 8.6}, "plasmonic_quality_−ε1/ε2_at_633_nm": 0.07, "colour_CIELAB": {"L*": 83, "a*": -4, "b*": 10, "C*": 11}, "sunlight_absorbed_by_an_opaque_piece_percent": 43, "daylight_through_a_10_nm_film_percent": 19, "width_of_hyperbolic_range_eV": 0.0, "absorption_of_a_small_sphere_in_water_um2_per_um3": {"400 to 700 nm": 16, "700 to 1350 nm": 2.5}, "mean_interband_ε2_from_800_to_2500_nm": 22}, "ground_state": {"method": "r²SCAN", "program": "dft", "energy_above_hull_meV_per_atom": 0, "magnetic_order": "none"}, "notes_on_the_results": {"notes": ["The free electrons' plasma energy is 3.11 eV (3.0 across c and 3.3 along c). The plasmon is given for light polarised along c, where the crystal conducts best. That polarisation's ε₁ first rises through zero at 0.58 eV, but with an ε₂ of 14 that is too damped to count as a plasmon. That polarisation has no plasmon up to 24 eV.", "Up to 8 eV, the mean ε₂ of the transitions between bands has a local peak of 45 at 1.6 eV. For light polarised along c, the ε₂ of the transitions between bands is already over 1 at 0.3 eV, the lowest energy that is looked at, so no onset is given.", "At 633 nm, by axis, ε is −6.1 + 33i across c and 5.9 + 27i along c. Depending on the polarisation, it reflects 65% across c and 56% along c, a contrast of 9 points.", "The absorption of a small sphere of it in water has no strong, clear peak between 0.5 and 5 eV, but rises to 55 μm² per μm³ by 5 eV. The sphere's plasmon needs ε₁ near −3.5 and a small ε₂.", "From 3.08 eV to 4.67 eV, ε₁ is negative for one polarisation and positive for another, and that is the widest of several such stretches. But to count as hyperbolic it has to be larger in size than ε₂ in both, and no such range is 0.05 eV wide. Within that stretch it comes nearest at 4.32 eV, where ε is 2.2 + 9.2i across c and −2.7 + 8.1i along c."]}, "run_times": {"this_property": ["r²SCAN single point with independent-particle optics (7 atoms, 486 k-points, 132 bands, k·p interpolation between the k-points): 83 s on 4 vCPUs (Intel Xeon)."]}}